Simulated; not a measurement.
{"formula": "Na3Cr3VSe8", "space_group": "R-3m", "property": "orbital make-up of the electronic states", "method": {"name": "r²SCAN, with Löwdin's projections of the states", "program": "our DFT code", "known_error": "In our tests on 61 crystals, our DFT code and VASP agreed within 0.05 eV on a centre and 1 point on a share nine times in ten, but another choice of orbitals often changes a share by 10 to 60% of itself, and typically moves a centre by 0.1 eV, or by 0.3 for an early metal's d and 0.7 for a metal's p."}, "notes": ["Our DFT code projects the states on free atoms' orbitals, made orthogonal by Löwdin's method, and our own script averages over energy, so counts and shares are approximate.", "A shell's centre is the mean energy of the middle 80% of its filled states, over all its element's atoms, and its marks are the means around their 10% and 90% points. Its count includes its share of the bonds, so a formally empty shell has one too.", "Energies are from the Fermi level, and states are counted down to −17 eV. A shell may have gaps between its marks, so its centre is a mean and needn't be a level. Weight in a distant band can pull a mark far out, and the centre too.", "Densities of states are of both spins, and are converged to about 5%, except beside narrow peaks and in dips. Those at the Fermi level are averaged over about 0.1 eV, so beside a steep edge they take in its tail.", "The rest of the states lies in shells that aren't named, such as most elements' outer s, or in no orbital, as between the atoms. Most metals' empty p shells aren't projected on, so their neighbours' counts and shares take in part of that weight.", "These states are calculated without spin–orbit coupling, which would split Se 4p.", "The remaining notes are on the crystal's structure and ground state.", "Without a U, r²SCAN can turn an insulating sulfide or selenide with moments into a metal, as r²SCAN did GaV₄S₈ in our tests, though most such metals had no gap in HSE06 either.", "r²SCAN can give a metal moments that are too large, or that the real one lacks, and can choose the wrong order."], "caution": "The crystal's structure or ground state is in some doubt; see the notes after the results.", "values": {"filled_shells": {"Cr 3d": {"electrons_per_atom": 4.7, "centre_eV": -2.25, "lower_mark_eV": -4.7, "upper_mark_eV": -1.0}, "V 3d": {"electrons_per_atom": 3.6, "centre_eV": -1.97, "lower_mark_eV": -4.8, "upper_mark_eV": -0.3}, "Se 4p": {"electrons_per_atom": 4.8, "centre_eV": -2.78, "lower_mark_eV": -4.5, "upper_mark_eV": -1.0}}, "states_at_the_fermi_level_per_eV_per_atom": 0.27, "mean_states_per_eV_per_atom_in_ranges_from_the_fermi_level": {"−1.5 to 0 eV": 0.59, "−0.3 to 0 eV": 0.23, "0 to 0.3 eV": 0.25, "0 to 1.5 eV": 0.2}, "shares_at_the_fermi_level_percent": {"Se 4p": 53, "V 3d": 41, "Cr 3d": 3, "the rest": 2}, "states_at_the_fermi_level_per_eV_per_atom_of_its_element": {"Cr 3d": 0.046, "V 3d": 1.65, "Se 4p": 0.27}}, "structure": {"cell": {"a": 7.374, "c": 20.8}, "sites": [["Na", "9d", 0.5, 0, 0.5], ["Cr", "9e", 0.5, 0, 0], ["V", "3a", 0, 0, 0], ["Se", "6c", 0, 0, 0.2659], ["Se", "18h", 0.1668, 0.8332, 0.5992]], "relaxed_in": "r²SCAN", "starting_structure": "a calculated one from the Alexandria database"}, "ground_state": {"method": "r²SCAN", "program": "our DFT code", "energy_above_hull_meV_per_atom": 25, "magnetic_order": "ferromagnetic", "kind_of_order_is_decided_in_this_method": false}, "notes_on_the_results": {"notes": ["Within 1.5 eV of the Fermi level the density of states, per eV and atom and averaged over about 0.1 eV, is highest (1.38) at −1.45 eV. Unaveraged, it is under 0.002, as in a gap or a very light band, from about +0.55 to +1.00 eV.", "The remaining notes are on the crystal's structure and ground state.", "The magnetic order is undecided, since the lowest states are too close to rank with confidence.", "The V ions lie on a symmetry axis and, by a rough count from the net moment, may have their d level partly filled, and no run started from a Jahn–Teller distortion that alternates from ion to ion. So r²SCAN could have missed a gap that needs such a distortion, or an order of the orbitals or charges."]}, "run_times": {"this_property": ["Our DFT code, r²SCAN single point with density of states (15 atoms, 6×6×6 k-mesh, 11×11×11 k-mesh for the density of states, spin-polarised): 97 s on 16 vCPUs (Intel Xeon)."]}}